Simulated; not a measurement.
{"formula": "Ge", "crystal": "Ge", "space_group": "Fd-3m", "property": "how much a point defect lowers the lattice thermal conductivity", "of": {"defect": "Gd on Ge's site", "site": "8a (0.125, 0.125, 0.125)", "charge": -1, "unpaired_electrons": 0, "masses_amu": {"Gd": 157.2, "Ge": 72.6}, "1e20_per_cm3_as_percent_of_the_atoms": 0.23}, "method": {"programs": "VASP 6.6.1, with our own scripts for the relaxations and force constants", "steps": ["The defect's spin and starting structure were taken from a separate search of ours in VASP, among several structures. By that search's energies in r²SCAN, set against HSE06's band edges, this is its stable charge for Fermi levels from 0.11 to 0.76 eV above the valence-band top, in a gap of 0.76 eV.", "The aim was to relax it in r²SCAN in supercells of 64 and 216 sites, and in HSE06 and PBEsol in 64, in a uniform background charge, and to take its force constants from moving the nearby atoms by ±0.02 Å, for its scattering of phonons. The runs have a cutoff of 420 eV and one k-point, away from Γ, but for r²SCAN's relaxation in the small supercell, which has 4 symmetric ones."], "sites_in_the_supercells": {"small": 64, "large": 216}}, "no_result": "Its force constants in r²SCAN, in the small supercell, leave one distortion unstable, but relaxing along that gained under 1 meV. So either its well is too flat for these force constants to resolve, or the single k-point has softened it, and no harmonic scattering rates can be given.", "structure": {"host": {"cell_in_Å": {"r²SCAN": {"a": 5.68}, "HSE06": {"a": 5.675}, "PBEsol": {"a": 5.701}}, "sites_in_r²SCAN": [["Ge", "8a", 0.125, 0.125, 0.125]], "origin_choice": 2, "starting_structure": "a measured one from the Crystallography Open Database"}}, "notes": ["VASP prints its BRMIX warning once in a charged cell's first, rough run, since that starts from neutral atoms' density. That one is harmless."], "run_times": ["r²SCAN relaxation in VASP, 2 runs (64 atoms): 305 to 743 s each on 32 vCPUs (AMD EPYC).", "r²SCAN relaxation in VASP, 2 runs (64 atoms): 75 to 79 s each on 16 vCPUs (AMD EPYC, Intel Xeon).", "r²SCAN force constants in VASP, 2 runs (64 atoms): 1,140 to 4,781 s each on 16 vCPUs (AMD EPYC).", "the change in the force constants, and the supercell's stability: 1 s on 4 vCPUs (Intel Xeon)."]}